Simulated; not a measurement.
{"formula": "MgSn4Se5", "space_group": "R-3m", "property": "band gap", "method": {"name": "HSE06, without phonons or spin–orbit coupling, but for the values that name the coupling", "program": "dft", "known_error": "In our tests HSE06 closed several narrow gaps, of up to 0.3 eV, and an optical one of 0.75 eV. A zero can also be false where the real crystal has a lower symmetry."}, "notes": ["The calculation keeps the crystal's symmetry, so it could miss a gap that needs orbitals or charges to order, or atoms to pair."], "caution": "The crystal's structure or ground state is in some doubt; see the notes after the results.", "values": {"band_gap_eV": 0.0, "band_gap_with_spin_orbit_eV": 0.0}, "structure": {"cell": {"a": 4.165, "c": 51.301}, "sites": [["Mg", "3a", 0, 0, 0], ["Sn", "6c", 0, 0, 0.2009], ["Sn", "6c", 0, 0, 0.3973], ["Se", "3b", 0, 0, 0.5], ["Se", "6c", 0, 0, 0.0981], ["Se", "6c", 0, 0, 0.305]], "relaxed_in": "r²SCAN+rVV10", "starting_structure": "a calculated one from the Alexandria database"}, "ground_state": {"method": "r²SCAN+rVV10", "program": "dft", "energy_above_hull_meV_per_atom": 68, "band_gap_eV": 0.0, "band_gap_with_spin_orbit_eV": 0.0, "magnetic_order": "none"}, "notes_on_the_results": {"notes": ["The valence and conduction bands overlap, by at least 0.08 eV.", "When HSE06 is made self-consistent with spin–orbit coupling, any gap is still under 0.05 eV.", "The remaining notes are on the crystal's structure and ground state.", "The ground state's bands, in r²SCAN+rVV10, touch or overlap only slightly, and that functional can close a real gap."]}, "run_times": {"this_property": ["HSE06 single point with band energies (10 atoms, 100 k-points, bands at 4 k-points): 38 s on 16 vCPUs (AMD EPYC).", "HSE06+SOC single point with band energies (10 atoms, 100 k-points, bands at 3 k-points): 4.5 min on 32 vCPUs (AMD EPYC).", "Together these used 2.6 vCPU-hours."]}}